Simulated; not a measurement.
{"material": "amorphous B₀.₆Si₀.₄O₁.₄₆N₀.₁₆ on 4H-SiC", "family": "amorphous insulators on GaN and silicon carbide", "design": {"channel": "4H-SiC", "host": "B", "guest": "Si", "share": 0.4, "nitrogen": 0.1}, "what": "one cell of amorphous B₀.₆Si₀.₄O₁.₄₆N₀.₁₆", "formula": "B30N8O73Si20", "method": "Quenched from the melt with the learned potential PET-MAD, which also gave the vibrations, and relaxed with its cell in r²SCAN (our DFT code). The gap with vibrations is from one snapshot, so its difference from the gap at rest is noisy. A gap is at Γ. It passes over one filled level for every 20 anions, and up to as many empty ones that are spread over fewer than ten atoms. The optical permittivity is from r²SCAN in VASP.", "check_against_measurements": {"summary": "Barriers for holes were compared with 18 photoemission values from three groups, mostly of simple oxides on GaN. A change of insulator within one group's values was 0.63 eV off, against 1.03 eV for predicting no change, but among the metal oxides alone it was hardly better than predicting no change. Barriers for electrons failed the same check (1.6 eV off, no better than no change), and oxynitrides, the interface's own dipole and the other properties are unchecked.", "properties": {"barrier for holes": {"bar": "missed, with an error in a change of 0.63 eV, where 0.5 was allowed and predicting no change gives 1.03", "least_change_taken_as_resolved": "0.65 eV"}}, "failed": {"barrier for electrons": "an error in a change of 1.63 eV, against a bar of 0.50 and 1.60 for predicting no change"}}, "known_limit": "Against 12 measured cases on GaN and SiC, ten of this method's conduction edges were within about 0.8 eV, as often high as low. MgO's was about 3 eV too low, and that of an oxide of Al and Ti 1.5 eV too high. So a change in the barrier for electrons between insulators was no better than predicting none.", "caveats": ["By our own rule, a cell is partly crystallised if its cations' strongest Bragg peak is over half a perfect crystal's. Glassy ones have 0.15 to 0.4 of it, and some lie between.", "The hybrid's gaps of these glasses can miss those of real films by about 2 eV either way. Silica's is 9.9 eV against a measured 8.9 (Afanas'ev and Stesmans, 2000), and MgO's barriers on GaN are 2.3 eV for holes and 0.1 for electrons, against a measured 1.2 and 2.8 (Supardan and colleagues, 2019)."], "quench_ps": 13.8, "partly_crystallised": false, "density_g_cm3": 1.972, "optical_permittivity_zz": 2.177, "gap_ev": {"r2scan": 5.879, "hse06": 6.861, "dielectric_dependent_pbe0": 9.592, "dielectric_dependent_pbe0_with_vibrations": 9.219}, "cations": {"B": {"anions_around": 2.933, "median_bond_angstrom": 1.371}, "Si": {"anions_around": 4.0, "median_bond_angstrom": 1.627}}, "largest_force_left_ev_angstrom": 0.046, "structure_from_learned_potential": {"lattice_angstrom": [[12.2, 0.0, 0.0], [0.0, 12.2, 0.0], [0.0, 0.0, 12.2]], "sites_fractional": [["B", 0.6795, 0.9008, 0.356], ["B", 0.6884, 0.1187, 0.0251], ["Si", 0.4131, 0.3022, 0.3511], ["O", 0.9262, 0.0251, 0.0184], ["O", 0.8341, 0.1228, 0.2621], ["B", 0.1059, 0.1937, 0.9715], ["B", 0.173, 0.7111, 0.4717], ["B", 0.2569, 0.8396, 0.8743], ["Si", 0.9932, 0.391, 0.3681], ["O", 0.3077, 0.3829, 0.3665], ["O", 0.7903, 0.9746, 0.8219], ["B", 0.5537, 0.9644, 0.6979], ["O", 0.687, 0.4263, 0.6907], ["N", 0.8432, 0.2757, 0.655], ["O", 0.5996, 0.1682, 0.0692], ["N", 0.2669, 0.7267, 0.9035], ["O", 0.4933, 0.2965, 0.4582], ["O", 0.8862, 0.9944, 0.3954], ["Si", 0.5755, 0.4867, 0.9598], ["O", 0.1193, 0.432, 0.3676], ["B", 0.169, 0.5771, 0.6261], ["O", 0.4529, 0.0348, 0.9764], ["Si", 0.8375, 0.7874, 0.227], ["O", 0.7746, 0.7271, 0.1248], ["O", 0.0897, 0.674, 0.4047], ["B", 0.5639, 0.219, 0.4967], ["O", 0.4904, 0.5609, 0.1893], ["O", 0.0207, 0.3948, 0.7035], ["O", 0.4829, 0.0333, 0.1922], ["Si", 0.1383, 0.102, 0.5903], ["O", 0.768, 0.7525, 0.5426], ["O", 0.6789, 0.0113, 0.992], ["O", 0.782, 0.1785, 0.0178], ["B", 0.209, 0.3924, 0.3132], ["O", 0.1566, 0.4848, 0.0328], ["O", 0.6787, 0.482, 0.879], ["Si", 0.8804, 0.9462, 0.7325], ["Si", 0.681, 0.9305, 0.8846], ["O", 0.0598, 0.5793, 0.6507], ["O", 0.1555, 0.1989, 0.3314], ["B", 0.3268, 0.7035, 0.9871], ["B", 0.8591, 0.7946, 0.5912], ["O", 0.0604, 0.2066, 0.6124], ["O", 0.4939, 0.8411, 0.211], ["Si", 0.2049, 0.8696, 0.3357], ["B", 0.5402, 0.943, 0.222], ["O", 0.2825, 0.8069, 0.2487], ["O", 0.9999, 0.2185, 0.9983], ["O", 0.6374, 0.9291, 0.4572], ["B", 0.105, 0.524, 0.9428], ["B", 0.7714, 0.7329, 0.4313], ["B", 0.2307, 0.4678, 0.7794], ["O", 0.0787, 0.8395, 0.2999], ["B", 0.9245, 0.5917, 0.8878], ["O", 0.8653, 0.816, 0.7009], ["B", 0.3803, 0.9513, 0.9716], ["O", 0.9013, 0.837, 0.9926], ["B", 0.8305, 0.2518, 0.7731], ["O", 0.3002, 0.3905, 0.8192], ["O", 0.761, 0.3158, 0.834], ["Si", 0.7287, 0.3397, 0.5964], ["O", 0.944, 0.8315, 0.5231], ["O", 0.14, 0.5033, 0.8381], ["B", 0.8574, 0.2311, 0.2815], ["O", 0.9956, 0.9838, 0.7811], ["O", 0.6372, 0.2442, 0.5772], ["B", 0.9124, 0.0544, 0.3044], ["O", 0.868, 0.0079, 0.6127], ["B", 0.0504, 0.1802, 0.2998], ["B", 0.0091, 0.5059, 0.721], ["O", 0.2429, 0.1283, 0.5126], ["Si", 0.764, 0.4207, 0.3498], ["B", 0.8829, 0.6001, 0.3356], ["O", 0.9681, 0.3644, 0.4964], ["O", 0.3937, 0.2029, 0.0979], ["O", 0.5678, 0.1144, 0.4522], ["O", 0.4225, 0.277, 0.9177], ["O", 0.6642, 0.4752, 0.2804], ["N", 0.3864, 0.6958, 0.0828], ["O", 0.6958, 0.8083, 0.9361], ["O", 0.7706, 0.2985, 0.2965], ["Si", 0.9749, 0.3076, 0.6148], ["O", 0.4893, 0.3495, 0.2532], ["O", 0.741, 0.4048, 0.4808], ["O", 0.0662, 0.0129, 0.5208], ["O", 0.3461, 0.3855, 0.0559], ["O", 0.472, 0.46, 0.879], ["O", 0.1335, 0.1031, 0.9094], ["Si", 0.9438, 0.9649, 0.5107], ["B", 0.4786, 0.6196, 0.0952], ["O", 0.7972, 0.6271, 0.404], ["O", 0.547, 0.6085, 0.0069], ["Si", 0.7996, 0.7497, 0.9943], ["Si", 0.1201, 0.0091, 0.8146], ["Si", 0.253, 0.1216, 0.3796], ["O", 0.884, 0.9054, 0.1742], ["O", 0.8872, 0.1715, 0.8286], ["O", 0.9252, 0.5435, 0.787], ["Si", 0.8961, 0.1429, 0.962], ["Si", 0.2151, 0.3757, 0.0766], ["O", 0.2128, 0.6481, 0.5534], ["O", 0.1955, 0.3688, 0.2048], ["O", 0.1595, 0.8874, 0.8494], ["O", 0.2411, 0.9964, 0.3385], ["O", 0.3371, 0.9084, 0.0684], ["O", 0.0209, 0.0734, 0.2796], ["N", 0.8932, 0.4818, 0.3261], ["O", 0.0113, 0.5819, 0.9585], ["O", 0.6422, 0.9544, 0.265], ["O", 0.2418, 0.5068, 0.6765], ["B", 0.7092, 0.4098, 0.7992], ["B", 0.9041, 0.9248, 0.0619], ["O", 0.3646, 0.1783, 0.3373], ["N", 0.7546, 0.8109, 0.3435], ["Si", 0.5618, 0.4468, 0.1997], ["O", 0.1819, 0.0542, 0.7054], ["N", 0.9358, 0.6965, 0.281], ["B", 0.5812, 0.0153, 0.5003], ["O", 0.1841, 0.2633, 0.0112], ["B", 0.036, 0.7379, 0.3278], ["B", 0.3985, 0.3779, 0.8693], ["Si", 0.3743, 0.8167, 0.1564], ["O", 0.5276, 0.9983, 0.6002], ["N", 0.9702, 0.2671, 0.3], ["B", 0.3898, 0.2854, 0.0241], ["N", 0.5799, 0.9364, 0.7947], ["O", 0.2225, 0.8105, 0.4537], ["O", 0.833, 0.6445, 0.9235], ["O", 0.5914, 0.4143, 0.0723], ["O", 0.3462, 0.9114, 0.8748], ["Si", 0.4832, 0.1071, 0.0833]]}, "structure_after_r2scan": {"lattice_angstrom": [[12.612, -0.127, -0.094], [-0.127, 12.172, -0.004], [-0.094, -0.004, 11.885]], "sites_fractional": [["B", 0.682, 0.8982, 0.3574], ["B", 0.6978, 0.1177, 0.0251], ["Si", 0.4037, 0.3062, 0.3648], ["O", 0.9285, 0.0201, 0.0178], ["O", 0.8345, 0.1228, 0.2583], ["B", 0.1072, 0.1832, 0.9857], ["B", 0.1707, 0.7158, 0.4661], ["B", 0.2633, 0.8507, 0.8679], ["Si", 0.9923, 0.3923, 0.3648], ["O", 0.3001, 0.3798, 0.3963], ["O", 0.7873, 0.9778, 0.8203], ["B", 0.5575, 0.9567, 0.7048], ["O", 0.6839, 0.4138, 0.6915], ["N", 0.8432, 0.2752, 0.655], ["O", 0.6129, 0.1753, 0.0579], ["N", 0.2884, 0.7408, 0.8949], ["O", 0.4885, 0.2858, 0.4677], ["O", 0.8838, 0.9921, 0.3928], ["Si", 0.5672, 0.4873, 0.9597], ["O", 0.1165, 0.4302, 0.3715], ["B", 0.1655, 0.5798, 0.6215], ["O", 0.4581, 0.0502, 0.9701], ["Si", 0.8348, 0.7856, 0.2286], ["O", 0.7765, 0.7203, 0.1237], ["O", 0.0885, 0.6761, 0.3989], ["B", 0.5627, 0.2098, 0.4952], ["O", 0.5017, 0.5763, 0.1953], ["O", 0.0201, 0.3933, 0.7044], ["O", 0.5004, 0.0469, 0.191], ["Si", 0.1281, 0.1011, 0.5876], ["O", 0.7665, 0.7403, 0.5444], ["O", 0.684, 0.0079, 0.9979], ["O", 0.7924, 0.1731, 0.0223], ["B", 0.2103, 0.393, 0.3296], ["O", 0.1436, 0.4631, 0.0376], ["O", 0.6684, 0.465, 0.8846], ["Si", 0.8789, 0.944, 0.7372], ["Si", 0.6852, 0.9272, 0.8874], ["O", 0.059, 0.5764, 0.6413], ["O", 0.1494, 0.1998, 0.3221], ["B", 0.3515, 0.7176, 0.9767], ["B", 0.853, 0.7893, 0.5937], ["O", 0.0514, 0.2042, 0.6056], ["O", 0.4893, 0.8562, 0.2268], ["Si", 0.203, 0.8712, 0.3225], ["B", 0.5463, 0.9538, 0.2268], ["O", 0.282, 0.8105, 0.2377], ["O", 0.0055, 0.2128, 0.0077], ["O", 0.6408, 0.9245, 0.4613], ["B", 0.0992, 0.5126, 0.9474], ["B", 0.7676, 0.7253, 0.4296], ["B", 0.2266, 0.4749, 0.7813], ["O", 0.0814, 0.8367, 0.2833], ["B", 0.9252, 0.5836, 0.8868], ["O", 0.8588, 0.8138, 0.7058], ["B", 0.3844, 0.9681, 0.9661], ["O", 0.9048, 0.8305, 0.9928], ["B", 0.8321, 0.2499, 0.7752], ["O", 0.2939, 0.3979, 0.8208], ["O", 0.7612, 0.3072, 0.838], ["Si", 0.7302, 0.3332, 0.5937], ["O", 0.9343, 0.8277, 0.5242], ["O", 0.1428, 0.5134, 0.8428], ["B", 0.8595, 0.2318, 0.2758], ["O", 0.9922, 0.9742, 0.7919], ["O", 0.6438, 0.2344, 0.5689], ["B", 0.9094, 0.0538, 0.3006], ["O", 0.8712, 0.0071, 0.6152], ["B", 0.0458, 0.181, 0.2938], ["B", 0.0075, 0.5052, 0.7132], ["O", 0.2298, 0.1278, 0.5096], ["Si", 0.7672, 0.4202, 0.3449], ["B", 0.882, 0.6004, 0.3324], ["O", 0.9621, 0.3655, 0.4942], ["O", 0.4149, 0.2166, 0.0998], ["O", 0.5616, 0.1049, 0.4491], ["O", 0.4213, 0.2875, 0.9116], ["O", 0.6649, 0.4688, 0.2778], ["N", 0.4066, 0.7095, 0.0783], ["O", 0.7064, 0.8038, 0.933], ["O", 0.7767, 0.2992, 0.2885], ["Si", 0.971, 0.3055, 0.6135], ["O", 0.4734, 0.37, 0.2703], ["O", 0.7438, 0.402, 0.4783], ["O", 0.0601, 0.0068, 0.5188], ["O", 0.3395, 0.3868, 0.0521], ["O", 0.463, 0.4734, 0.8766], ["O", 0.1301, 0.0937, 0.9204], ["Si", 0.9397, 0.9609, 0.5106], ["B", 0.4924, 0.6319, 0.0961], ["O", 0.7925, 0.6215, 0.3942], ["O", 0.557, 0.6124, 0.0065], ["Si", 0.8047, 0.7427, 0.9915], ["Si", 0.1148, 0.0039, 0.8193], ["Si", 0.2436, 0.1244, 0.3735], ["O", 0.8798, 0.9043, 0.1755], ["O", 0.8932, 0.1737, 0.8306], ["O", 0.9286, 0.5458, 0.7792], ["Si", 0.9022, 0.1405, 0.9659], ["Si", 0.2166, 0.367, 0.0851], ["O", 0.2093, 0.6552, 0.5517], ["O", 0.2155, 0.3746, 0.2177], ["O", 0.1622, 0.8845, 0.8473], ["O", 0.2343, 0.0001, 0.326], ["O", 0.3505, 0.9198, 0.0656], ["O", 0.0143, 0.0737, 0.2759], ["N", 0.8945, 0.4828, 0.3223], ["O", 0.0053, 0.564, 0.9632], ["O", 0.6481, 0.9552, 0.2653], ["O", 0.2357, 0.5116, 0.6747], ["B", 0.7037, 0.3965, 0.8031], ["B", 0.9051, 0.9203, 0.062], ["O", 0.3531, 0.1843, 0.336], ["N", 0.7521, 0.8074, 0.3437], ["Si", 0.5543, 0.4539, 0.2072], ["O", 0.1681, 0.0574, 0.7081], ["N", 0.933, 0.6994, 0.2821], ["B", 0.5826, 0.0085, 0.5013], ["O", 0.1868, 0.2462, 0.0335], ["B", 0.0357, 0.7386, 0.3196], ["B", 0.3922, 0.3884, 0.8661], ["Si", 0.3809, 0.8268, 0.1561], ["O", 0.534, 0.9928, 0.6049], ["N", 0.9698, 0.2681, 0.2937], ["B", 0.3941, 0.2938, 0.0219], ["N", 0.5786, 0.9261, 0.805], ["O", 0.2191, 0.8156, 0.4457], ["O", 0.8372, 0.6362, 0.9221], ["O", 0.5685, 0.4142, 0.0761], ["O", 0.3401, 0.9354, 0.8676], ["Si", 0.4976, 0.12, 0.079]]}, "run_times": ["r²SCAN and HSE06 on the channel's crystal in our DFT code (8 atoms): 8 s on 16 vCPUs (Intel Xeon).", "melt, quench and vibrations of the glass with PET-MAD, 6 runs (131 atoms): 1,328 to 3,482 s each on 4 vCPUs (AMD EPYC, Intel Xeon).", "r²SCAN relaxation of the glass in our DFT code, 6 runs (131 atoms): 194 to 590 s each on 16 vCPUs (Intel Xeon).", "levels of the glass in our DFT code, once with HSE06 and twice with dielectric-dependent PBE0, 6 runs (131 atoms): 362 to 572 s each on 16 vCPUs (Intel Xeon).", "melt and quench of the insulator on the channel with PET-MAD, 10 runs (297 atoms): 783 to 3,584 s each on 16 vCPUs (AMD EPYC, Intel Xeon).", "r²SCAN relaxation of the stack in our DFT code, 10 runs (393 atoms): 177 to 588 s each on 16 vCPUs (Intel Xeon)."]}